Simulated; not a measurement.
{"material": "amorphous Hf₅₉Ti₂₉Y₁₂ oxide", "nominal_atomic_percent": {"Hf": 20.07, "O": 65.99, "Ti": 9.86, "Y": 4.08}, "how_its_cells_were_made": "The learned potential PET-MAD-S 1.6 cooled 6 melts of about 100 atoms (starting temperature 4000 to 4500 K) at 91 to 260 K/ps, with its pressure corrected to DFT's, to 45% of their starting temperature, and then to 300 K in a few ps. VASP, in r²SCAN+rVV10 without spin, then relaxed each glass's atoms and volume at 0 K. Springs kept the hot anions from pairing. So fast a quench leaves more disorder than a real glass has, and the composition may really crystallise or unmix.", "cell": "Number 4 of 6. One cell's values scatter about the glass's.", "atoms_in_the_cell": {"Hf": 20, "O": 66, "Ti": 10, "Y": 4}, "structure": {"method": "A learned potential's quench, last relaxed in r²SCAN+rVV10 by our DFT code.", "cubic_cell_side_angstrom": 10.579, "positions_angstrom": {"Hf": [[6.41, 5.72, 2.78], [3.88, 0.96, 2.71], [3.47, 6.47, 4.24], [8.22, 5.68, 7.86], [8.73, 7.26, 5.22], [9.3, 10.44, 5.55], [8.38, 7.77, 0.26], [9.08, 4.28, 1.41], [0.93, 2.13, 4.13], [3.03, 9.51, 5.24], [3.76, 2.64, 10.39], [3.82, 3.52, 4.99], [4.53, 0.75, 7.93], [6.45, 1.04, 4.85], [0.27, 8.31, 2.94], [5.67, 5.35, 9.89], [6.06, 8.92, 3.2], [5.38, 8.89, 10.13], [9.38, 10.38, 9.27], [1.42, 1.65, 7.34]], "O": [[7.47, 7.56, 7.0], [0.82, 3.58, 8.02], [8.54, 10.28, 7.39], [0.04, 0.97, 2.55], [6.7, 3.04, 5.55], [5.58, 2.35, 9.11], [0.81, 9.84, 8.41], [2.13, 3.61, 0.73], [4.84, 10.2, 4.36], [1.57, 6.63, 8.34], [3.37, 8.21, 10.52], [8.25, 2.11, 1.59], [7.22, 7.35, 3.78], [6.14, 4.89, 7.84], [8.23, 3.51, 7.56], [4.95, 2.11, 4.01], [7.47, 6.44, 9.56], [7.87, 4.19, 3.2], [9.65, 8.26, 9.19], [7.28, 9.59, 5.3], [1.68, 9.12, 1.59], [9.58, 4.96, 9.19], [9.94, 6.41, 6.91], [6.94, 0.16, 2.88], [4.92, 4.98, 4.05], [5.05, 9.27, 7.78], [0.26, 5.38, 1.22], [2.24, 8.15, 3.84], [2.36, 0.4, 3.91], [8.19, 1.57, 9.56], [4.28, 7.85, 5.49], [3.01, 0.36, 6.7], [4.41, 0.06, 9.85], [1.94, 5.03, 4.14], [5.05, 7.1, 9.24], [7.35, 3.91, 10.57], [3.83, 4.48, 9.57], [8.07, 5.35, 5.63], [0.29, 0.65, 10.54], [0.15, 3.38, 2.59], [10.07, 8.66, 6.04], [9.99, 7.81, 1.34], [2.03, 8.38, 6.64], [9.41, 9.56, 3.62], [8.07, 6.02, 1.47], [4.5, 2.75, 6.78], [3.26, 5.4, 6.14], [10.17, 1.45, 8.12], [8.69, 10.03, 0.77], [6.26, 0.83, 6.89], [10.23, 3.1, 0.04], [2.59, 1.22, 1.05], [10.17, 3.5, 5.16], [2.67, 2.84, 3.22], [2.74, 1.66, 8.91], [2.02, 2.86, 5.79], [8.45, 1.51, 4.58], [0.46, 0.81, 5.66], [4.41, 9.67, 1.89], [4.77, 7.34, 2.88], [5.35, 5.3, 1.23], [7.21, 9.31, 9.28], [5.2, 2.07, 1.14], [10.22, 6.75, 4.04], [6.57, 8.36, 1.16], [2.62, 6.28, 2.04]], "Ti": [[6.94, 2.21, 0.22], [8.73, 0.41, 2.27], [3.17, 8.1, 1.73], [6.24, 3.14, 7.4], [6.92, 9.26, 7.31], [9.48, 3.0, 8.85], [8.36, 3.68, 4.91], [0.77, 1.95, 1.09], [0.45, 8.07, 7.66], [1.63, 4.68, 2.27]], "Y": [[0.96, 4.98, 6.2], [2.16, 10.09, 10.2], [1.17, 5.01, 9.76], [3.67, 7.08, 7.51]]}}, "density": {"method": "The volume that VASP's r²SCAN+rVV10 gave after the learned potential's quench.", "known_error": "It was 4% from the measured density (root mean square) in 45 oxide glasses and dense films.", "g_per_cm3": 7.66}, "thermal_conductivity": {"method": "Calculated by the harmonic theory of Allen and Feldman, in r²SCAN+rVV10 without spin, by our plane-wave PAW DFT code. That relaxed the cell's atoms again at its volume, to 0.003 eV/Å, and found its force constants by perturbation theory, at 500 eV and Γ. They were interpolated to 4×4×4 wavevectors, with the long-ranged forces of the Born charges. A mode's diffusivity sums its couplings to the others by the heat flux, and we gave that sum's delta function a Gaussian's standard deviation of 1.2 meV, which is four spacings of the lower half of the modes. The modes have Bose–Einstein statistics, and the structure is frozen at every temperature. Anharmonicity, the long free paths of sound waves, any electrons' heat and a film's interfaces are left out.", "known_error": "It usually reads low, and it failed its check on films. For about 55 bulk oxide glasses at room temperature, it gave a median 0.8 of the measured value, and 0.65 to 1.1 for eight in ten. About a quarter of those were measured as diffusivities, which we multiplied by our own heat capacities. For 19 oxide and nitride films the median was 0.8 too, but that range was 0.5 to 1.6, and it predicted the changes between one laboratory's films no better than assuming none. In–Zn and In–Ga–Zn oxides read 0.45 to 0.75, and no oxide of Hf or Zr could be checked. Other temperatures are nearly unchecked, and the cold values can be much lower still, as Si₃N₄'s was at 100 K.", "at_300_k_w_per_m_k": 0.907, "along_x_y_and_z_at_300_k_w_per_m_k": [0.888, 0.896, 0.936], "by_temperature_w_per_m_k": {"100 K": 0.416, "150 K": 0.597, "200 K": 0.735, "250 K": 0.835, "300 K": 0.907, "400 K": 0.996, "500 K": 1.04, "600 K": 1.07}}, "dielectric_response": {"method": "Perturbation theory in r²SCAN+rVV10 by our DFT code, on a shifted 2×2×2 mesh, with the ions' part from the harmonic modes at Γ. One soft mode can dominate that part in a cell.", "known_error": "These weren't themselves checked against measurements. In 356 oxide cells both constants were a median 2% above those of a method in VASP, whose static constant erred by about 25% against measured oxides. That one was 1.6 to 1.8 times too high for five of nine films with much La or Zr, and only 0.4 to 0.6 of the four highest measured constants, those of Nb₂O₅, SrTa₂O₆, LaLuO₃ and a bismuth borate.", "electronic_dielectric_constant": 4.77, "static_dielectric_constant": 22.9, "mean_born_charges_e": {"Hf": 5.15, "O": -2.54, "Ti": 4.86, "Y": 3.94}}, "notes_on_the_results": {"remarks": ["1 of the 6 melts showed Bragg peaks at first, and ended amorphous only when cooled again, faster."]}, "run_times": ["r²SCAN+rVV10 relaxation, perturbation theory with a field and Allen–Feldman sums in our DFT code (100 atoms): 700 s on 16 vCPUs (AMD EPYC)."]}